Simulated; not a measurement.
{"formula": "La3Y", "space_group": "Cmmm", "property": "relaxed structure and formation energy", "method": {"name": "r²SCAN", "program": "dft", "known_error": "On alloys and other crystals with few anions or none in our tests, it missed measured formation enthalpies by 0.05 eV per atom and volumes by 1.5% on average. Its competing phases and elements may have used any of our builds. Put on one zero, their energies agreed within 0.13 meV per atom in nine of ten, but about one magnetic run in fifty ended in another state."}, "notes": ["A learned potential took the relaxation's first steps, and DFT finished it. No distortion of lower symmetry was looked for, except any that an order of spins or orbitals brings, so the crystal may be unstable against one.", "The hull is built from a list of measured and predicted phases of these elements, in the same method. Most of those were relaxed by a learned potential and then loosely by DFT, which in a few left the potential's cell as it was.", "In our tests the cohesive energies of 22 transition metals missed by 0.4 eV per atom on average, and a compound carries its elements' errors in proportion.", "The states at the Fermi level are averaged over about 0.1 eV.", "A label such as La1 counts that element's sites, in the structure's order.", "The formation energy is relative to double hcp La and hcp Y (ferromagnetic in r²SCAN, unlike the real metal; the moments lower that metal by about 40 meV per Y atom)."], "structure": {"cell": {"a": 7.382, "b": 10.461, "c": 3.737}, "sites": [["La", "2a", 0, 0, 0], ["La", "4f", 0.25, 0.25, 0.5], ["Y", "2b", 0.5, 0, 0]], "relaxed_in": "r²SCAN", "before_relaxation": {"source": "a calculated one from the Alexandria database", "space_group": "Cmmm", "cell": {"a": 7.33, "b": 10.424, "c": 3.712}, "sites": [["La", "2a", 0, 0, 0], ["La", "4f", 0.25, 0.25, 0.5], ["Y", "2b", 0.5, 0, 0]]}}, "values": {"formation_energy_eV_per_atom": 0.023, "energy_above_hull_meV_per_atom": 23, "cohesive_energy_eV_per_atom": 3.96, "band_gap_eV": 0.0, "states_at_fermi_level_per_eV_per_atom": 1.49, "unenhanced_sommerfeld_coefficient_mJ_per_K2_per_mol_of_atoms": 3.5, "density_g_per_cm3": 5.82, "volume_Å3_per_atom": 36.07, "magnetic_order": "none", "dimensions_of_bonding": 3, "is_polar": false, "nearest_neighbours_Å": {"La–La": 3.69, "La–Y": 3.69}, "neighbours": {"La1": "2 Y at 3.69 Å and 10 La (8 at 3.71 and 2 at 3.74 Å) [cuboctahedron]", "La2": "8 La (2 at 3.69, 4 at 3.71 and 2 at 3.74 Å) and 4 Y at 3.71 Å [cuboctahedron]", "Y": "10 La (2 at 3.69 and 8 at 3.71 Å) and 2 Y at 3.74 Å [cuboctahedron]"}, "lowest_mixture_of_other_formulas": [{"formula": "La", "share_of_atoms": 0.75}, {"formula": "Y", "share_of_atoms": 0.25}], "energy_above_that_mixture_meV_per_atom": 23}, "measured": ["Measured on La3Y (hexagonal): band gap 0 eV (a metal, no gap).", "Measured on La0.75Y0.25 (alloy, dhcp, P63/mmc): band gap 0 eV (a metal, no gap)."], "notes_on_the_results": {"notes": ["Another structure of this formula, one built by analogy with a form of Nd₃Y, in space group P-6m2, lies 17 meV per atom below the crystal. That structure has a formation energy of 0.006 eV per atom and 37.1 Å³ per atom, and is listed with 4 atoms in its primitive cell. On its own mesh of k-points, that structure's gap is zero in r²SCAN.", "No lower state came from starting with parallel or opposed spins."]}, "run_times": {"relaxation_and_ground_state": ["The learned potential PET-MAD, first guess at the structure, which DFT may not use (4 atoms): 10 s on 4 vCPUs (AMD EPYC).", "r²SCAN single point, 13 runs: from 7 s (4 atoms, 240 k-points, light settings) to 56 s (8 atoms, 120 k-points, spin-polarised, light settings) on 4 vCPUs (AMD EPYC), summing to 3.3 min.", "r²SCAN single point, 4 runs (8 atoms, 5×5×5 k-mesh, spin-polarised, light settings): 7 to 12 s each on 16 vCPUs (AMD EPYC), summing to 37 s.", "r²SCAN relaxation (4 atoms, 250 k-points, 5 steps): 19 s on 4 vCPUs (AMD EPYC).", "r²SCAN relaxation (4 atoms, 1,458 k-points, 5 steps): 16 s on 16 vCPUs (AMD EPYC).", "r²SCAN single point with band energies (4 atoms, 324 k-points, bands at 247 k-points): 21 s on 4 vCPUs (AMD EPYC).", "Together these used 31 vCPU-minutes."]}}